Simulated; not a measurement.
{"formula": "SrSi7N10", "space_group": "Pc", "property": "second-order optical susceptibility", "method": {"name": "r²SCAN perturbation theory to third order, for the electrons at low frequency with the ions held", "program": "The DFT code for the response for the crystal's structure, with our own scripts for the figures over directions", "known_error": "In our tests on 17 crystals with gaps over 1.5 eV in r²SCAN, a main entry was typically 15% from the one measured with infrared light and at worst 3 times it, in NaNO₂, and small entries were far rougher."}, "notes": ["The response has local fields but no excitons, and keeps r²SCAN's own gap, which is about 4.6 eV on its k-mesh, though a mesh can miss the band edges.", "d is half of χ⁽²⁾, in Voigt's notation with x along a, y along b and z normal to both. Symmetry, and Kleinman's at low frequency, gives the entries that aren't listed, and all change sign in the inverted crystal.", "A powder's d is Kurtz and Perry's root mean square over orientations, which ignores phase matching. The largest d is a size, without its sign.", "Miller's ratio is the powder's d over the cube of the mean linear susceptibility.", "A direction in square brackets is a lattice vector's.", "The remaining notes are on the crystal's structure and ground state.", "The gap in r²SCAN is typically 20 to 30% too narrow, by our tests."], "values": {"powder_d_pm_per_V": 0.8, "largest_d_with_pump_and_harmonic_polarised_alike_pm_per_V": 1.71, "light_polarised_for_that_d": "along [201]", "d_pm_per_V": {"d31": -0.88, "d12": 0.68, "d13": -0.66, "d11": -0.21, "d32": 0.21, "d33": 0.06}, "refractive_indices_for_light_polarised": {"at θ = 34° from z and φ = 0° from x": 1.982, "along b": 1.984, "at θ = 56° from z and φ = 180° from x": 2.0}, "miller_ratio_pm_per_V": 0.031}, "structure": {"cell": {"a": 6.835, "b": 6.729, "c": 9.61, "beta": 106.11}, "sites": [["Sr", "2a", 0.005, 0.0507, 0.0054], ["Si", "2a", 0.1015, 0.3761, 0.3556], ["Si", "2a", 0.2852, 0.3654, 0.6721], ["Si", "2a", 0.4121, 0.0258, 0.3372], ["Si", "2a", 0.467, 0.3708, 0.9773], ["Si", "2a", 0.5972, 0.0267, 0.649], ["Si", "2a", 0.6548, 0.3805, 0.2811], ["Si", "2a", 0.8419, 0.395, 0.5913], ["N", "2a", 0.0635, 0.3821, 0.532], ["N", "2a", 0.2037, 0.156, 0.3335], ["N", "2a", 0.2471, 0.416, 0.8405], ["N", "2a", 0.3827, 0.1317, 0.6879], ["N", "2a", 0.4524, 0.4619, 0.1411], ["N", "2a", 0.5043, 0.1175, 0.9931], ["N", "2a", 0.6319, 0.1298, 0.3006], ["N", "2a", 0.6644, 0.4986, 0.4406], ["N", "2a", 0.7952, 0.1659, 0.6437], ["N", "2a", 0.872, 0.422, 0.2263]], "relaxed_in": "r²SCAN", "starting_structure": "a calculated one from the Materials Project"}, "ground_state": {"method": "r²SCAN", "program": "dft", "energy_above_hull_meV_per_atom": 16, "magnetic_order": "none"}, "notes_on_the_results": {"notes": ["The structure was relaxed with older ones."]}, "run_times": {"this_property": ["r²SCAN DFPT Raman tensors and χ⁽²⁾ with their ground state (36 atoms, 18 k-points, further k-points of its own for the field's response): 5.7 min on 16 vCPUs (Intel Xeon)."]}}